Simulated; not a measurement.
{"formula": "Y3Au2", "space_group": "P4/mbm", "property": "surface energy and work function", "of": {"face": "(1 0 0)", "termination": "half a plane of Y, with Au at 1.09 Å beneath it as cut"}, "method": {"name": "r²SCAN on a slab", "program": "dft", "known_error": "In our r²SCAN tests, work functions were 0.2 eV too low on average and up to 0.7 (37 faces of 16 crystals), and five elements' mean surface energies within 21% of measurement; compounds' are untested."}, "notes": ["The surface stress is rough: in our test on one face of a metal, it went from 0.8 to 1.9 N/m with the mesh and the thickness.", "The cut leaves half of one plane on each side, and a face that ends in a whole plane can have very different values.", "The cut breaks 19.3 Y–Au (3.08 to 3.16 Å), 12.9 Y–Y (3.60 Å) and 3.2 Au–Au (3.09 Å) bonds per nm², for the two new faces together.", "The slab is bare and stoichiometric. A learned potential (PET-OMat) chose its cut and starting positions, from which r²SCAN relaxed it, with its middle held. A reconstruction may have been missed, and no other thickness was tried.", "The values leave out spin–orbit coupling."], "values": {"surface_energy_J_per_m2": 1.16, "work_function_eV": 3.23, "tensile_surface_stress_averaged_over_directions_N_per_m": 0.4, "outer_atoms_move_out_from_slab_middle_A": {"Y": -0.18}}, "structure": {"cell": {"a": 8.124, "c": 3.829}, "sites": [["Y", "2a", 0, 0, 0], ["Y", "4h", 0.1614, 0.6614, 0.5], ["Au", "4g", 0.3657, 0.8657, 0]], "relaxed_in": "r²SCAN", "starting_structure": "a measured one from the Crystallography Open Database", "slab": {"atoms": 40, "thickness_A": 16.2, "surface_cell": {"a": 3.83, "b": 16.25, "gamma": 90.0}}}, "ground_state": {"method": "r²SCAN", "program": "dft", "energy_above_hull_meV_per_atom": 48, "magnetic_order": "none"}, "notes_on_the_results": {"notes": ["Another cut of this face gives 1.16 J/m², as the mean of its two sides."]}, "run_times": {"this_property": ["The learned potential PET-OMat, first guess at the structure, which DFT may not use (10 atoms): 12 s on 4 vCPUs (AMD EPYC).", "The learned potential PET-OMat, screening and relaxations of candidate slabs, 3 runs (at most 112 atoms): from 30 s (1 face) to 2.3 min (10 faces) on 16 vCPUs (Intel Xeon), summing to 3.5 min.", "r²SCAN relaxation in a fixed cell, 5 runs (cell with vacuum): from 78 s (20 atoms, 50 k-points, 5 steps) to 2.2 min (30 atoms, 40 k-points, 4 steps) on 16 vCPUs (AMD EPYC), summing to 8.6 min.", "r²SCAN single point, 9 runs: from 21 s (10 atoms, 840 k-points) to 2.0 min (30 atoms, 75 k-points, cell with vacuum) on 16 vCPUs (AMD EPYC), summing to 8.9 min.", "Together these used 5.6 vCPU-hours.", "These runs were for 5 cuts of its faces together."]}}